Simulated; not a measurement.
{"formula": "Ba4CaCu2O6(CO3)", "space_group": "Amm2", "property": "Bader charges", "method": {"name": "r²SCAN+U (U = 3 eV on Cu), with Bader's analysis of the density", "program": "our DFT code", "known_error": "In our tests on over 100 crystals, our DFT code's and VASP's mean charges of an element differed by 0.01 e in the median, and by about 0.3 e at most, in perchlorates, where our DFT code's match a calculation with all the electrons."}, "notes": ["Sites are numbered by element in the order of the structure's list, and are given only where an element's atoms differ by 0.05 e or more.", "A Bader charge is not an oxidation state: in a salt it's usually smaller, and in an alloy it also counts how the atoms share the space.", "Our own script averages the atoms' charges, and gives any maximum of the density on a bond between two like atoms of a non-metal or metalloid to those atoms.", "The remaining notes are on the crystal's structure and ground state.", "In our tests on oxides, the gap in r²SCAN with a U missed measured ones by 0.5 eV on average, and was about as often too wide as too narrow."], "caution": "Some of these results are doubtful; see the notes after them.", "structure": {"cell": {"a": 8.205, "b": 8.032, "c": 8.269}, "sites": [["Ba", "8f", 0.2328, 0.2479, 0], ["Ca", "2a", 0, 0, 0.254], ["Cu", "2a", 0, 0, 0.7512], ["Cu", "2b", 0.5, 0, 0.2671], ["C", "2b", 0.5, 0, 0.7775], ["O", "2a", 0, 0, 0.5291], ["O", "2a", 0, 0, 0.9754], ["O", "2b", 0.5, 0, 0.9341], ["O", "4c", 0.2799, 0, 0.2647], ["O", "4c", 0.3627, 0, 0.7019], ["O", "4d", 0, 0.2257, 0.7513]], "relaxed_in": "r²SCAN+U (U = 3 eV on Cu)", "starting_structure": "a calculated one from the Materials Project"}, "values": {"mean_charges_e": {"Ba": 1.57, "Ca": 1.53, "Cu": 0.82, "C": 2.31, "O": -1.3}, "charges_of_unlike_sites_e": {"Cu1": 1.2, "Cu2": 0.44, "O1": -1.24, "O2": -1.26, "O3": -1.35, "O4": -1.35, "O5": -1.35, "O6": -1.24}, "mean_basin_volumes_Å3": {"Ba": 24.5, "Ca": 10.4, "Cu": 15.5, "C": 3.5, "O": 14.4}}, "ground_state": {"method": "r²SCAN+U", "program": "our DFT code", "energy_above_hull_meV_per_atom": 9, "magnetic_order": "none"}, "run_times": {"this_property": ["Our DFT code, r²SCAN+U single point with Bader charges (17 atoms, 150 k-points): 61 s on 4 vCPUs (AMD EPYC)."]}}